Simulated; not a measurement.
{"formula": "C15H17NO2S", "space_group": "P-1", "property": "refractive index and optical absorption", "method": {"name": "r²SCAN+rVV10 by independent particles, moved to HSE06's gap, without excitons, local fields, phonons or spin–orbit coupling", "program": "dft", "known_error": "In our tests on three crystals of molecules or rare-gas atoms the refractive index was 6 to 9% too high, partly because their relaxed cells are denser than the measured ones."}, "notes": ["Local fields, which are strong in a molecule or a molecular ion, would lower the index most along its bonds, and can halve the birefringence, though they hardly changed a carbonate's.", "The onsets rest on HSE06's gap, which is too narrow in such crystals, and leave out excitons, which lower a real edge and so take back much of that error, or reverse it. In our two tests, that gap lay 0.3 and 0.4 eV above the measured edge of absorption.", "Coordinates of k are in the reciprocal axes of the conventional cell.", "The remaining notes are on the crystal's structure and ground state.", "In a crystal of molecules, the gap in r²SCAN+rVV10 was typically 35 to 45% narrower than by G₀W₀ in our tests."], "values": {"refractive_index_at_long_wavelengths": 1.74, "electronic_permittivity": 3.03, "refractive_index_at_589_nm": 1.78, "refractive_index_at_589_nm_by_polarisation": {"at 25° from b": 1.62, "at 43° from a": 1.84, "at 40° from c": 1.89}, "birefringence_at_long_wavelengths": 0.242, "birefringence_at_589_nm": 0.269, "abbe_number": 24, "onset_of_direct_absorption_at_1_per_μm_eV": 4.49, "onset_above_band_gap_eV": 0.01, "onset_of_direct_absorption_at_10_per_μm_eV": 4.51, "direct_absorption_at_589_nm_per_μm": 0, "efficiency_of_an_ideal_solar_cell_0.5_μm_thick_by_direct_absorption_percent": 0.0}, "structure": {"cell": {"a": 8.505, "b": 9.031, "c": 10.134, "alpha": 70.32, "beta": 82.82, "gamma": 66.86}, "sites": [["C", "2i", 0.0387, 0.3505, 0.2918], ["C", "2i", 0.0871, 0.0065, 0.6827], ["C", "2i", 0.0839, 0.8427, 0.9381], ["C", "2i", 0.1125, 0.4929, 0.7065], ["C", "2i", 0.1638, 0.7403, 0.0662], ["C", "2i", 0.1768, 0.8913, 0.8193], ["C", "2i", 0.1784, 0.3642, 0.8321], ["C", "2i", 0.1901, 0.4703, 0.5809], ["C", "2i", 0.3149, 0.2154, 0.8336], ["C", "2i", 0.3274, 0.3224, 0.58], ["C", "2i", 0.341, 0.6781, 0.0804], ["C", "2i", 0.3551, 0.8292, 0.8341], ["C", "2i", 0.3885, 0.1959, 0.7067], ["C", "2i", 0.4237, 0.5635, 0.2196], ["C", "2i", 0.4357, 0.7224, 0.9621], ["H", "2i", -0.0156, 0.7104, 0.7764], ["H", "2i", 0.0544, 0.1096, 0.0704], ["H", "2i", 0.0511, 0.9556, 0.3043], ["H", "2i", 0.0721, 0.2581, 0.3959], ["H", "2i", 0.1509, 0.3816, 0.2496], ["H", "2i", 0.087, 0.7086, 0.1572], ["H", "2i", 0.1171, 0.121, 0.6438], ["H", "2i", 0.124, 0.946, 0.6005], ["H", "2i", 0.1214, 0.3806, 0.9308], ["H", "2i", 0.1417, 0.5697, 0.4826], ["H", "2i", 0.3648, 0.1175, 0.9318], ["H", "2i", 0.3867, 0.3049, 0.4826], ["H", "2i", 0.385, 0.4545, 0.2576], ["H", "2i", 0.3851, 0.6299, 0.2979], ["H", "2i", 0.426, 0.327, 0.0321], ["H", "2i", 0.4373, 0.4846, 0.7863], ["H", "2i", 0.4043, 0.906, 0.6201], ["O", "2i", 0.3474, 0.0631, 0.1655], ["O", "2i", 0.3615, 0.9756, 0.4251], ["N", "2i", 0.4586, 0.8712, 0.7159], ["S", "2i", 0.4467, -0.0024, 0.2915]], "relaxed_in": "r²SCAN+rVV10", "starting_structure": "a measured one from the Crystallography Open Database"}, "ground_state": {"method": "r²SCAN+rVV10", "program": "dft", "energy_above_hull_meV_per_atom": 164, "magnetic_order": "none"}, "notes_on_the_results": {"notes": ["Every transition is moved up by 0.76 eV, which makes the least direct gap 4.49 eV, as in HSE06. That is also its band gap, to within 0.02 eV.", "The transition across r²SCAN+rVV10's least direct gap, at a point near k = (−0.08, 0.27, 0.45), is weak: its Kane energy 2|p|²/m is 0.22 eV, as a mean over polarisations. The first transition at that point whose mean Kane energy is 1 eV or more lies 0.52 eV higher. But absorption is strong just above that gap, so the transition across the least direct gap doesn't describe the edge.", "Some polarisation reaches 1 per μm at 4.49 eV, and at 4.61 eV all of them do, a spread of 0.12 eV. The first polarisation lies at 43° from a and the last at 10° from c, 83° apart.", "Up to 11 eV, the mean ε₂, smoothed by 0.1 eV, has a peak of 7.1 at 5.8 eV.", "The remaining notes are on the crystal's structure and ground state.", "Its volume ends 8% smaller and its cell's b ends 7% shorter than in the measured structure from which it began. The calculation leaves out thermal and zero-point expansion."]}, "run_times": {"this_property": ["HSE06 single point with band energies (72 atoms, 8 k-points, bands at 6 k-points): 63 s on 32 vCPUs (Intel Xeon).", "r²SCAN+rVV10 single point with independent-particle optics (72 atoms, 36 k-points, 268 bands, k·p interpolation between the k-points): 2.2 min on 16 vCPUs (Intel Xeon).", "r²SCAN+rVV10 single point with independent-particle optics (72 atoms, 36 k-points, 1 k-point for the optics, 107 empty bands): 76 s on 16 vCPUs (Intel Xeon).", "Together these used 89 vCPU-minutes."]}}